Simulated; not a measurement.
{"formula": "Ca2Ag2Au3", "space_group": "C2/m", "property": "Bader charges", "method": {"name": "r²SCAN, with Bader's analysis of the density", "program": "our DFT code", "known_error": "In our tests on over 100 crystals, our DFT code's and VASP's mean charges of an element differed by 0.01 e in the median, and by about 0.3 e at most, in perchlorates, where our DFT code's match a calculation with all the electrons."}, "notes": ["Sites are numbered by element in the order of the structure's list, and are given only where an element's atoms differ by 0.05 e or more.", "A Bader charge is not an oxidation state: in a salt it's usually smaller, and in an alloy it also counts how the atoms share the space.", "Our own script averages the atoms' charges, and gives any maximum of the density on a bond between two like atoms of a non-metal or metalloid to those atoms.", "Electrons between the atoms, as in an electride, count as an atom's unless the density has a maximum there.", "The values leave out spin–orbit coupling."], "structure": {"cell": {"a": 10.104, "b": 4.439, "c": 7.108, "beta": 108.58}, "sites": [["Ca", "4i", 0.3647, 0, 0.2237], ["Ag", "4i", 0.1158, 0, 0.4331], ["Au", "2a", 0, 0, 0], ["Au", "4i", 0.3406, 0, 0.787]], "relaxed_in": "r²SCAN", "starting_structure": "a calculated one from the Alexandria database"}, "values": {"mean_charges_e": {"Ca": 1.44, "Ag": -0.29, "Au": -0.77}, "charges_of_unlike_sites_e": {"Au1": -0.63, "Au2": -0.84}, "mean_basin_volumes_Å3": {"Ca": 13.8, "Ag": 22.8, "Au": 26.0}}, "ground_state": {"method": "r²SCAN", "program": "our DFT code", "energy_above_hull_meV_per_atom": 36, "magnetic_order": "none"}, "run_times": {"this_property": ["Our DFT code, r²SCAN single point with Bader charges (7 atoms, 576 k-points): 37 s on 4 vCPUs (AMD EPYC)."]}}